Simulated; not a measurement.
{"formula": "BaMgPtAl", "space_group": "R3m", "property": "Bader charges", "method": {"name": "r²SCAN, with Bader's analysis of the density", "program": "our DFT code", "known_error": "In our tests on over 100 crystals, our DFT code's and VASP's mean charges of an element differed by 0.01 e in the median, and by about 0.3 e at most, in perchlorates, where our DFT code's match a calculation with all the electrons."}, "notes": ["A Bader charge is not an oxidation state: in a salt it's usually smaller, and in an alloy it also counts how the atoms share the space.", "Our own script averages the atoms' charges, and gives any maximum of the density on a bond between two like atoms of a non-metal or metalloid to those atoms.", "Electrons between the atoms, as in an electride, count as an atom's unless the density has a maximum there.", "The values leave out spin–orbit coupling."], "structure": {"cell": {"a": 4.455, "c": 18.722}, "sites": [["Ba", "3a", 0, 0, 0], ["Mg", "3a", 0, 0, 0.1833], ["Pt", "3a", 0, 0, 0.4661], ["Al", "3a", 0, 0, 0.7956]], "relaxed_in": "r²SCAN", "starting_structure": "a calculated one from the Alexandria database"}, "values": {"mean_charges_e": {"Ba": 1.16, "Mg": 1.23, "Pt": -3.53, "Al": 1.13}, "mean_basin_volumes_Å3": {"Ba": 32.9, "Mg": 12.4, "Pt": 47.5, "Al": 14.5}}, "ground_state": {"method": "r²SCAN", "program": "our DFT code", "energy_above_hull_meV_per_atom": 97, "magnetic_order": "none"}, "run_times": {"this_property": ["Our DFT code, r²SCAN single point with Bader charges (4 atoms, 2,646 k-points): 32 s on 4 vCPUs (AMD EPYC)."]}}